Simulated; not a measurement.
{"formula": "Pu2Os3Si", "space_group": "R-3m", "property": "plasma frequency and Fermi velocity", "method": {"name": "r²SCAN", "program": "The DFT code and BoltzTraP2 26.3.1", "known_error": "In our tests on 28 metals, its plasma frequencies missed the measured ones by 13% in the median and were mostly too high, most of all in the magnets Fe and FeSn, at 1.7 and 2.6 times the measured."}, "notes": ["BoltzTraP2 interpolated the bands from 231 irreducible k-points. The sums over the Fermi surface are at 300 K, without spin–orbit coupling. The plasma frequency is Drude's, unscreened. All electrons are taken to have one mean free path λ, which isn't calculated. Correlations that make electrons heavier are left out.", "In reality an actinide's 5f bands are much changed by spin–orbit coupling and by correlation, which are left out, so these figures are only a rough guide wherever those bands reach the Fermi level.", "These are the figures of the magnetic order that is given, and can change much with that order.", "The remaining notes are on the crystal's structure and ground state.", "A partly filled 5f shell has several states in r²SCAN, and a calculation can end in one that is up to 0.1 eV per atom above the lowest, with another gap and another ranking of the magnetic orders. In our tests, r²SCAN's volumes for metals with moments on plutonium ran from 6% too small to 10% too large.", "The ground state's moments on plutonium are the spins alone, without the orbital moments that spin–orbit coupling brings. The real moments on plutonium, and their order, may be quite different, and in many such metals they vanish.", "DFT can miss strong correlation in the 5f bands of plutonium, so the real states at the Fermi level may be quite different.", "r²SCAN can give a metal moments that are too large, or that the real one lacks, and can choose the wrong order."], "structure": {"cell": {"a": 5.485, "c": 12.059}, "sites": [["Pu", "6c", 0, 0, 0.376], ["Os", "9d", 0.5, 0, 0.5], ["Si", "3a", 0, 0, 0]], "relaxed_in": "r²SCAN", "starting_structure": "a calculated one from the Alexandria database"}, "values": {"plasma_frequency_eV": 3.38, "rms_fermi_velocity_1e5_m_per_s": 2.24, "resistivity_times_mean_free_path_1e-16_ohm_m2": 11.4, "lowest_plasma_frequency_eV": 3.13, "highest_plasma_frequency_eV": 3.85, "resistivity_times_mean_free_path_along_best_axis_1e-16_ohm_m2": 9.07, "resistivity_times_mean_free_path_along_worst_axis_1e-16_ohm_m2": 13.2, "spin_polarisation_of_current_percent": -5}, "ground_state": {"method": "r²SCAN", "program": "dft", "energy_above_hull_meV_per_atom": 46, "magnetic_order": "ferrimagnetic"}, "notes_on_the_results": {"notes": ["The plasma frequency is 3.13 eV in the ab plane and 3.85 along c, with a root mean square of 3.38.", "The resistivity times λ is 13.2 × 10⁻¹⁶ Ω m² in the ab plane and 9.07 along c, with a harmonic mean of 11.4.", "The mean plasma frequency is 2.33 eV for the majority spin and 2.45 eV for the minority spin, which add in squares. In these sums the two spins have 1.21 and 0.31 states per eV and atom, with root-mean-square velocities of 1.73 and 3.61 × 10⁵ m/s. With one relaxation time, the current's spin polarisation is 5%, in favour of the minority spin."]}, "run_times": {"this_property": ["r²SCAN single point with band energies, 3 runs (6 atoms, 10×10×10 k-mesh, spin-polarised): from 56 s (bands at 320 k-points) to 77 s (bands at 85 k-points) on 16 vCPUs, summing to 3.2 min.", "BoltzTraP2, band interpolation and Boltzmann transport, 2 runs (6 atoms): 6 s (16 bands, 85 irreducible k-points) and 7 s (17 bands, 231 irreducible k-points) on 4 vCPUs (AMD EPYC).", "Together these used 52 vCPU-minutes."]}}